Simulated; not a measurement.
{"series": "Au adatoms on monolayer WS₂, under strain", "what_changes": "the biaxial strain", "about": "These values are gathered from the members' own records, and the series may have further members that aren't given here. A pair of members is compared in the methods that have both. The methods disagree on it if two put it in opposite orders, each by more than any stated margin, and it's otherwise too close to tell if one is within that margin. Signs are counted likewise. A percentage is null where the mean size is within the margin. Agreement between methods doesn't show that they're right.", "quantities": [{"quantity": "barrier for hopping, in the easiest direction, in eV", "methods_and_checks": ["Plane-wave PAW in the DFT code. Sites and paths were searched on a learned potential that was corrected to each member's first method, and were converged in every semilocal one, while any hybrid's values are single points. A barrier for hopping is the highest saddle on the lowest route that was found from the adatom's lowest site to a copy of it, less that site's energy. On flat faces, mostly of metals, r²SCAN+rVV10's barriers have a median error of 26% against 87 measurements, which misses our mark of 20%. Only 9 of them weren't on metals."], "members": [{"member": "no strain", "r²SCAN+rVV10": 0.102, "rev-vdW-DF2": 0.06, "PBEsol": 0.008, "HSE06": 0.083}, {"member": "1.5% of biaxial tension", "r²SCAN+rVV10": 0.101, "rev-vdW-DF2": 0.062, "PBEsol": 0.009, "HSE06": 0.088}, {"member": "3% of biaxial tension", "r²SCAN+rVV10": 0.099, "rev-vdW-DF2": 0.063, "PBEsol": 0.011, "HSE06": 0.091}], "agreement": {"margin": 0.02, "all methods": {"on_each_member's_sign": {"agree": 0, "disagree": 0, "too_close_to_tell": 3}, "on_each_pair's_order": {"agree": 0, "disagree": 0, "too_close_to_tell": 3}}, "rev-vdW-DF2 against r²SCAN+rVV10": {"on_each_member's_sign": {"agree": 3, "disagree": 0}, "on_each_pair's_order": {"agree": 0, "disagree": 0, "too_close_to_tell": 3}, "mean_difference": -0.039, "mean_absolute_difference_as_percent_of_the_mean_size": 38.7, "mean_absolute_difference_in_changes_between_members_as_percent_of_their_mean_size": null}, "PBEsol against r²SCAN+rVV10": {"on_each_member's_sign": {"agree": 0, "disagree": 0, "too_close_to_tell": 3}, "on_each_pair's_order": {"agree": 0, "disagree": 0, "too_close_to_tell": 3}, "mean_difference": -0.0913, "mean_absolute_difference_as_percent_of_the_mean_size": 90.7, "mean_absolute_difference_in_changes_between_members_as_percent_of_their_mean_size": null}, "HSE06 against r²SCAN+rVV10": {"on_each_member's_sign": {"agree": 3, "disagree": 0}, "on_each_pair's_order": {"agree": 0, "disagree": 0, "too_close_to_tell": 3}, "mean_difference": -0.0133, "mean_absolute_difference_as_percent_of_the_mean_size": 13.2, "mean_absolute_difference_in_changes_between_members_as_percent_of_their_mean_size": null}}}, {"quantity": "adsorption energy, in eV", "methods_and_checks": ["Plane-wave PAW in the DFT code. Sites and paths were searched on a learned potential that was corrected to each member's first method, and were converged in every semilocal one, while any hybrid's values are single points. An adsorption energy is from the clean slab and the free atom, and is negative where the atom binds. Against 26 measured adsorption energies of metal atoms, nearly all on metals, r²SCAN+rVV10's median error is 26% (0.53 eV; always guessing the measured median gives 15%), and it binds too strongly in 21. That misses our mark of 10%."], "members": [{"member": "no strain", "r²SCAN+rVV10": -0.964, "rev-vdW-DF2": -0.825, "PBEsol": -0.914, "HSE06+D3(BJ)": -0.886}, {"member": "1.5% of biaxial tension", "r²SCAN+rVV10": -0.968, "rev-vdW-DF2": -0.831, "PBEsol": -0.922, "HSE06+D3(BJ)": -0.883}, {"member": "3% of biaxial tension", "r²SCAN+rVV10": -0.974, "rev-vdW-DF2": -0.839, "PBEsol": -0.933, "HSE06+D3(BJ)": -0.882}], "agreement": {"margin": 0.02, "all methods": {"on_each_member's_sign": {"agree": 3, "disagree": 0}, "on_each_pair's_order": {"agree": 0, "disagree": 0, "too_close_to_tell": 3}}, "rev-vdW-DF2 against r²SCAN+rVV10": {"on_each_member's_sign": {"agree": 3, "disagree": 0}, "on_each_pair's_order": {"agree": 0, "disagree": 0, "too_close_to_tell": 3}, "mean_difference": 0.137, "mean_absolute_difference_as_percent_of_the_mean_size": 14.1, "mean_absolute_difference_in_changes_between_members_as_percent_of_their_mean_size": null}, "PBEsol against r²SCAN+rVV10": {"on_each_member's_sign": {"agree": 3, "disagree": 0}, "on_each_pair's_order": {"agree": 0, "disagree": 0, "too_close_to_tell": 3}, "mean_difference": 0.0457, "mean_absolute_difference_as_percent_of_the_mean_size": 4.7, "mean_absolute_difference_in_changes_between_members_as_percent_of_their_mean_size": null}, "HSE06+D3(BJ) against r²SCAN+rVV10": {"on_each_member's_sign": {"agree": 3, "disagree": 0}, "on_each_pair's_order": {"agree": 0, "disagree": 0, "too_close_to_tell": 3}, "mean_difference": 0.085, "mean_absolute_difference_as_percent_of_the_mean_size": 8.8, "mean_absolute_difference_in_changes_between_members_as_percent_of_their_mean_size": null}}}]}